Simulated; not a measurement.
{"formula": "Sc3Zn3N", "space_group": "Fd-3m", "property": "phonon-limited electrical resistivity", "method": {"name": "Harmonic phonons and their coupling to the electrons by linear response in r²SCAN, without spin–orbit coupling, and then the Boltzmann equation, whose result our own script scales to the converged plasma energy", "program": "dft", "known_error": "In our tests it gave 0.35 to 1.6 times the measured resistivities of 37 compounds, and typically 0.85 times."}, "notes": ["The mesh of phonons stands for a supercell 12 Å wide. The electrons' smearing of 0.4 eV, with which the phonons were calculated, can hide a weak charge-density wave. For the sums over the Fermi surface, the phonons and their coupling were interpolated onto a much denser mesh.", "The wire is a square one along an edge of the cubic cell, whose walls scatter every electron diffusely. Wires in other directions may differ: in our two tests on cubic metals, they gave up to 7% more in NiAl, and about twice as much in ReO₃.", "In our tests on 20 superconductors, λ in r²SCAN was typically 1.5 times the value inferred from experiment."], "structure": {"origin_choice": 2, "cell": {"a": 11.995}, "sites": [["Sc", "48f", 0.4385, 0.125, 0.125], ["Zn", "16c", 0, 0, 0], ["Zn", "32e", 0.2047, 0.2047, 0.2047], ["N", "16d", 0.5, 0.5, 0.5]], "relaxed_in": "r²SCAN", "starting_structure": "a calculated one from the Alexandria database"}, "values": {"resistivity_300K_microohm_cm": 98, "resistivity_rise_300K_percent_per_K": 0.4, "resistivity_77K_microohm_cm": 9.8, "resistivity_of_8nm_wire_along_best_of_three_axes_300K_microohm_cm": 140, "current_weighted_mean_free_path_300K_nm": 4.6, "drude_lifetime_300K_fs": 19, "electronic_thermal_conductivity_by_wiedemann_franz_300K_W_per_m_K": 7.5, "plasma_energy_eV": 1.6, "root_mean_square_fermi_speed_1e6_m_per_s": 0.2, "states_of_both_spins_at_fermi_level_per_eV_per_atom": 0.41, "electron_phonon_coupling_lambda": 0.27, "transport_electron_phonon_coupling": 0.29, "phonon_energy_below_which_half_of_the_transport_coupling_lies_meV": 24, "phonon_energy_below_which_half_of_the_resistivity_at_77K_lies_meV": 20}, "ground_state": {"method": "r²SCAN", "program": "dft", "energy_above_hull_meV_per_atom": 0, "magnetic_order": "none"}, "notes_on_the_results": {"notes": ["In μΩ cm, the resistivity is 1207 times the transport coupling, λ_tr, over the square of the plasma energy in eV, times 0.90 for how fully 300 K excites the phonons, and times 0.83 for the rest: the current favours the states that scatter least, and the bands change within kT of the Fermi level. The rise with temperature and the value at 77 K are by Ziman's formula, which at 77 K lay 10 to 80% above the full Boltzmann equation in our tests.", "The mean free path isn't scaled to the converged plasma energy, and its convergence with the mesh for the Fermi surface wasn't checked. With an eighth of the points on the mesh for the Fermi surface, the resistivity comes out within 1%, and the wire's differs by 4%. The density of states on the mesh for the Fermi surface is 9% above the converged one, so λ is probably about as much too high. The figure that is given for the states at the Fermi level is the converged one, and not the mesh's. There were 2 runs, in which the phonons' mesh, the k-points and the Fermi surface's mesh stood for supercells of the following widths. At 12, 36 and 96 Å, the Fermi surface wasn't well resolved, and λ was 0.26. The run at 12, 36 and 144 Å gave this result. The phonons' own mesh wasn't refined. At q = (0.5, 0.5, 0.5) in the reciprocal axes of the cell that is given, where a distortion would double the primitive cell, the phonons are merely interpolated, so an instability there could be missed."]}, "run_times": {"this_property": ["r²SCAN single point, 2 runs (28 atoms): 11 s (3×3×3 k-mesh) and 52 s (6×6×6 k-mesh) on 4 vCPUs.", "r²SCAN relaxation (28 atoms, 5×5×5 k-mesh, 2 steps): 43 s on 4 vCPUs (Intel Xeon Platinum 8259CL).", "r²SCAN DFPT electron–phonon coupling with its ground state, Boltzmann resistivity and Eliashberg equations, 2 runs (28 atoms, 108 k-points, 4-point q-mesh): 9.7 h (2,048-point fine k- and q-mesh) and 10 h (6,912-point fine k- and q-mesh) on 60 vCPUs (Intel Xeon).", "Together these used 1192 vCPU-hours."]}}